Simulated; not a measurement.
{"formula": "Ba8Ag2As", "space_group": "Cm", "property": "plasma frequency and Fermi velocity", "method": {"name": "r²SCAN", "program": "The DFT code and BoltzTraP2 26.3.1", "known_error": "In our tests on 28 metals, its plasma frequencies missed the measured ones by 13% in the median and were mostly too high, most of all in the magnets Fe and FeSn, at 1.7 and 2.6 times the measured."}, "notes": ["BoltzTraP2 interpolated the bands from 337 irreducible k-points. The sums over the Fermi surface are at 300 K, without spin–orbit coupling. The plasma frequency is Drude's, unscreened. All electrons are taken to have one mean free path λ, which isn't calculated. Correlations that make electrons heavier are left out.", "These are the figures of the magnetic order that is given, and can change much with that order.", "The remaining notes are on the crystal's structure and ground state.", "r²SCAN can give a metal moments that are too large, or that the real one lacks, and can choose the wrong order."], "caution": "The crystal's structure or ground state is in some doubt; see the notes after the results.", "values": {"plasma_frequency_eV": 0.95, "rms_fermi_velocity_1e5_m_per_s": 1.59, "resistivity_times_mean_free_path_1e-16_ohm_m2": 94.0, "lowest_plasma_frequency_eV": 0.88, "highest_plasma_frequency_eV": 0.99, "resistivity_times_mean_free_path_along_best_axis_1e-16_ohm_m2": 85.0, "resistivity_times_mean_free_path_along_worst_axis_1e-16_ohm_m2": 110, "spin_polarisation_of_current_percent": 6}, "structure": {"cell": {"a": 10.121, "b": 14.399, "c": 7.837, "beta": 108.15}, "sites": [["Ba", "2a", 0, 0, 0], ["Ba", "2a", 0.2888, 0, 0.604], ["Ba", "4b", 0.1386, 0.3105, 0.7856], ["Ba", "4b", 0.3425, 0.3679, 0.4233], ["Ba", "4b", 0.4323, 0.1354, 0.1966], ["Ag", "4b", 0.1425, 0.1783, 0.3179], ["As", "2a", 0.6153, 0, 0.5408]], "relaxed_in": "r²SCAN", "starting_structure": "a calculated one from the Alexandria database"}, "ground_state": {"method": "r²SCAN", "program": "dft", "energy_above_hull_meV_per_atom": 69, "magnetic_order": "ferromagnetic", "kind_of_order_is_decided_in_this_method": false}, "notes_on_the_results": {"notes": ["The plasma frequency is 0.99 eV along b, 0.97 at 9° from the normal to the bc plane and 0.88 at 9° from c, with a root mean square of 0.95.", "The resistivity times λ is 85.0 × 10⁻¹⁶ Ω m² along b, 90.3 at 8° from the normal to the bc plane and 110 at 8° from c, with a harmonic mean of 94.0.", "The mean plasma frequency is 0.69 eV for the majority spin and 0.65 eV for the minority spin, which add in squares. In these sums the two spins have 0.26 and 0.40 states per eV and atom, with root-mean-square velocities of 1.84 and 1.41 × 10⁵ m/s. With one relaxation time, the current's spin polarisation is 6%, in favour of the majority spin.", "The remaining notes are on the crystal's structure and ground state.", "The magnetic order is undecided, since no order with opposed spins was tried."]}, "run_times": {"this_property": ["r²SCAN single point with band energies, 5 runs (11 atoms, 160 k-points, spin-polarised): from 63 s (bands at 48 k-points) to 3.6 min (bands at 320 k-points) on 16 vCPUs, summing to 12 min.", "BoltzTraP2, band interpolation and Boltzmann transport, 3 runs (11 atoms): from 3 s (17 bands, 124 irreducible k-points) to 6 s (17 bands, 337 irreducible k-points) on 4 vCPUs (AMD EPYC), summing to 13 s.", "Together these used 3.3 vCPU-hours."]}}